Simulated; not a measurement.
{"material": "amorphous Hf₈₂Zr₁₀Al₈ oxide", "family": "amorphous high-κ oxides", "design": {"base": "Hf", "second": "Zr", "second_percent": 10, "third": "Al", "third_percent": 8, "fourth": null, "fourth_percent": 0, "nitrogen": 0}, "nominal_atomic_percent": {"Al": 2.7, "Hf": 27.7, "O": 66.22, "Zr": 3.38}, "method": "The learned potential PET-MAD-S 1.6 cooled 6 melts of about 100 atoms (starting temperature 4100 to 4500 K) at 90 to 280 K/ps, with its pressure corrected to DFT's, to 45% of their starting temperature, and then to 300 K in a few ps. r²SCAN+rVV10 then relaxed each glass's atoms and volume at 0 K. Springs kept the hot anions from pairing. So fast a quench leaves more disorder than a real glass has, and the composition may really crystallise or unmix. VASP then calculated the cells in r²SCAN+rVV10 at one k-point, without spin. A cell counts as relaxed if no force is over 0.15 eV/Å. A learned potential proposes how the ions follow a strain or a field, and directions in which it slides are pinned. That can leave one cell's modulus a fifth too high. The moduli are Voigt's averages, an upper bound. Neighbours are counted within 1.32 times the cation's usual distance to its three nearest anions, and their means are over the cations. The mean bond length averages each kind of bond's median. The formation energy is from the elements' crystals and molecules, whose runs had their own cutoff and k-meshes, with no correction. The electrons' responses are plain r²SCAN's. The spectrum is of independent electrons on a finer mesh, with the empty bands raised by HSE06's shift. Tauc's line is fitted where α is 30,000 to 200,000 per cm, and no gap is given where it ends well below the cells' lowest transitions. The index is at 633 nm, from ε∞ in a finite field, with that spectrum's dispersion.", "check_against_measurements": {"summary": "Against measurements on dense films and bulk glasses of oxides and oxynitrides, this method's mean error, and its root-mean-square error in a change, were: density 1% low and 5% (45 cases); Young's modulus 18% low and 21% (29 cases); index 1% high and 3% (34 cases); dielectric constant κ 3% low and 37% (76 cases); Tauc gap 13% low and 23% (31 cases, and 1 with no value). Over amorphous materials of all sorts, they were 1% high and 2% for 50 bond lengths, and 1% high and 13% for 53 coordination numbers. No formation energy or thermal conductivity was compared.", "properties": {"density": {"bar": "met", "least_change_taken_as_resolved": "12%"}, "Young's modulus": {"bar": "missed, with an error in a change of 21% (23% among films), against a bar of 11% and 64% for predicting no change", "least_change_taken_as_resolved": "26%"}, "refractive index": {"bar": "missed, with an error in a change of 4.1% among films, against a bar of 3.5% and 19% for predicting no change", "least_change_taken_as_resolved": "7%"}, "dielectric constant κ": {"bar": "missed, with an error in a change of 37% (45% among films), against a bar of 15% and 90% for predicting no change", "least_change_taken_as_resolved": "57%"}, "Tauc gap": {"bar": "missed, with an error in a change of 23%, against a bar of 9% and 39% for predicting no change", "least_change_taken_as_resolved": "26%"}, "mean bond length": {"bar": "missed, with an error in a change of 2.7% among films, against a bar of 2% and 22% for predicting no change", "least_change_taken_as_resolved": "4%"}, "mean coordination number": {"bar": "missed, with an error in a change of 13% (15% among films), against a bar of 10% and 69% for predicting no change", "least_change_taken_as_resolved": "17%"}}}, "density_g_per_cm3": {"mean": 8.727, "standard_error": 0.097, "cells": 6}, "youngs_modulus_gpa": {"mean": 142.613, "standard_error": 9.973, "cells": 5}, "refractive_index": {"mean": 2.076, "standard_error": 0.012, "cells": 4}, "static_dielectric_constant": {"mean": 19.18, "standard_error": 0.713, "cells": 4}, "tauc_gap_ev": {"mean": 5.418, "standard_error": 0.015, "cells": 4}, "mean_coordination": {"mean": 6.351, "standard_error": 0.054, "cells": 6}, "mean_bond_length_angstrom": {"mean": 2.095, "standard_error": 0.001, "cells": 6}, "formation_energy_ev_per_atom": {"mean": -3.677, "standard_error": 0.006, "cells": 6}, "reuss_lower_bound_on_youngs_modulus_gpa": 133.9, "neighbours": {"Al": {"O": {"number": 4.5, "median_distance_angstrom": 1.791}}, "Hf": {"O": {"number": 6.494, "median_distance_angstrom": 2.108}}, "O": {"Al": {"number": 0.182, "median_distance_angstrom": 1.791}, "Hf": {"number": 2.722, "median_distance_angstrom": 2.108}, "Zr": {"number": 0.336, "median_distance_angstrom": 2.151}}, "Zr": {"O": {"number": 6.65, "median_distance_angstrom": 2.151}}}, "spectrum": {"note": "Near and below the gap it includes the defect states that so fast a quench leaves.", "photon_energy_ev": [4.4, 4.9, 5.4, 5.9, 6.4, 6.9, 7.4, 7.9, 8.4], "epsilon_2": [0.0, 0.0, 0.03, 0.317, 1.165, 2.547, 3.947, 4.972, 5.337]}, "notes_on_the_results": {"remarks": ["1 of the 6 melts showed Bragg peaks at first, and ended amorphous only when cooled again, faster.", "Cell 5 gave no elastic constants. They came out unstable, which this method's noise can cause.", "HSE06's highest filled and lowest empty levels at Γ, which may be a defect's, lie 5.22, 5.29, 5.20, 5.31 eV apart in the cells. It puts the six levels on each side of the gap 1.13 eV further apart, on average, than r²SCAN does.", "Tauc's line is fitted to the cells' mean r²SCAN spectrum of independent electrons, raised by that much, where α is 30,000 to 200,000 cm⁻¹. α first reaches 10,000 cm⁻¹ at 5.60 eV and 100,000 cm⁻¹ at 6.25 eV.", "The cells' own indices are 2.054, 2.083, 2.107, 2.059, and those cells' mean density is 8.658 g/cm³."]}, "run_times": ["melt and quench on the learned potential PET-MAD-S 1.6 (with VASP's single points, to correct its pressure), 6 runs (98 to 103 atoms): 4,239 to 10,500 s each on 4 vCPUs (AMD EPYC, Intel Xeon).", "r²SCAN+rVV10 relaxation in VASP, 6 runs (98 to 103 atoms): 334 to 663 s each on 16 vCPUs (AMD EPYC, Intel Xeon).", "r²SCAN response to a field in VASP, 4 runs (98 to 103 atoms): 1,528 to 2,135 s each on 16 vCPUs (AMD EPYC).", "r²SCAN+rVV10 force constants in VASP, 4 runs (98 to 103 atoms): 446 to 1,071 s each on 16 vCPUs (AMD EPYC, Intel Xeon).", "r²SCAN+rVV10 elastic constants in VASP, 5 runs (98 to 103 atoms): 1,049 to 1,889 s each on 16 vCPUs (AMD EPYC, Intel Xeon).", "HSE06 levels in VASP, 4 runs (98 to 103 atoms): 246 to 630 s each on 16 vCPUs (AMD EPYC).", "r²SCAN optical spectrum in VASP, 4 runs (98 to 103 atoms): 458 to 857 s each on 16 vCPUs (AMD EPYC, Intel Xeon).", "r²SCAN+rVV10 elastic constants in VASP, with no result: 928 s on 16 vCPUs (AMD EPYC)."]}